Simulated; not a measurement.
{"formula": "FeNi2Pd6", "space_group": "P-3", "property": "relaxed structure and formation energy", "method": {"name": "r²SCAN", "program": "dft", "known_error": "On magnetic metals in our tests, it missed measured formation enthalpies by 0.08 eV per atom and volumes by 2% on average. Its competing phases and elements may have used any of our builds. Put on one zero, their energies agreed within 0.13 meV per atom in nine of ten, but about one magnetic run in fifty ended in another state."}, "notes": ["A learned potential took the relaxation's first steps, and DFT finished it. No distortion of lower symmetry was looked for, except any that an order of spins or orbitals brings, so the crystal may be unstable against one.", "The hull is built from a list of measured and predicted phases of these elements, in the same method. Most of those were relaxed by a learned potential and then loosely by DFT, which in a few left the potential's cell as it was.", "In our tests the cohesive energies of 22 transition metals missed by 0.4 eV per atom on average, and a compound carries its elements' errors in proportion.", "The states at the Fermi level are averaged over about 0.1 eV.", "The formation energy is relative to ferromagnetic bcc Fe, ferromagnetic fcc Ni and fcc Pd (ferromagnetic in r²SCAN, unlike the real metal; the moments lower that metal by about 10 meV per Pd atom).", "r²SCAN puts the magnetic metals Cr, Fe and Co too low in energy beside many of their compounds, so one that has been made can seem unstable, most of all where that element is among its competing phases. In our tests, the formation energies of CoSb, Co₂P, Zr₂Co, HfCo₂, FeGe, FeSi and Cr₃Si lay about 0.1 to 0.2 eV per atom above measured ones, but those of Pt's alloys with Cr or Fe (CrPt₃, FePt, FePt₃ and Fe₃Pt) lay about as far below.", "r²SCAN can give a metal moments that are too large, or that the real one lacks, and can choose the wrong order."], "structure": {"cell": {"a": 7.287, "c": 2.73}, "sites": [["Fe", "1a", 0, 0, 0], ["Ni", "2d", "1/3", "2/3", 0.2199], ["Pd", "6g", 0.0418, 0.3565, 0.7414]], "relaxed_in": "r²SCAN", "before_relaxation": {"source": "a calculated one from the Alexandria database", "space_group": "P-3", "cell": {"a": 7.351, "c": 2.755}, "sites": [["Fe", "1a", 0, 0, 0], ["Ni", "2d", "1/3", "2/3", 0.2339], ["Pd", "6g", 0.0399, 0.3547, 0.7395]]}}, "values": {"formation_energy_eV_per_atom": -0.033, "energy_above_hull_meV_per_atom": 69, "cohesive_energy_eV_per_atom": 4.32, "band_gap_eV": 0.0, "states_at_fermi_level_per_eV_per_atom": 0.67, "unenhanced_sommerfeld_coefficient_mJ_per_K2_per_mol_of_atoms": 1.58, "density_g_per_cm3": 10.74, "volume_Å3_per_atom": 13.95, "magnetic_order": "ferromagnetic", "kind_of_order_is_decided_in_this_method": true, "net_moment_μB_per_formula_unit": 7.03, "dimensions_of_bonding": 3, "is_polar": false, "nearest_neighbours_Å": {"Ni–Pd": 2.55, "Fe–Pd": 2.56}, "neighbours": {"Fe": "6 Pd at 2.56 Å and 2 Fe at 2.73 Å", "Ni": "9 Pd (3 at 2.55, 3 at 2.62 and 3 at 2.66 Å) and 2 Ni at 2.73 Å", "Pd": "3 Ni (1 at 2.55, 1 at 2.62 and 1 at 2.66 Å), 1 Fe at 2.56 Å and 8 Pd at 2.73 to 2.84 Å"}, "lowest_mixture_of_other_formulas": [{"formula": "FeNiPd4", "space_group": "Cmmm", "share_of_atoms": 0.667, "formation_energy_eV_per_atom": -0.137, "structure_is_by_analogy": true}, {"formula": "NiPd3", "space_group": "P4/mmm", "share_of_atoms": 0.296, "formation_energy_eV_per_atom": -0.023, "structure_is_by_analogy": true}, {"formula": "Ni", "share_of_atoms": 0.037}], "energy_above_that_mixture_meV_per_atom": 65}, "notes_on_the_results": {"notes": ["The crystal lies 69 meV per atom above another structure of this formula, one from OQMD in space group Fmmm. That structure has a formation energy of −0.102 eV per atom and 13.8 Å³ per atom, and is listed with 9 atoms in its primitive cell. On its own mesh of k-points, that structure's gap is zero in r²SCAN."]}, "run_times": {"relaxation_and_ground_state": ["The learned potential PET-OMat, first guess at the structure, which DFT may not use (9 atoms): 10 s on 4 vCPUs (AMD EPYC).", "r²SCAN single point, 7 runs (9 atoms): from 13 s (81 k-points, spin-polarised) to 48 s (360 k-points, spin-polarised, light settings) on 4 vCPUs (Intel Xeon), summing to 3.4 min.", "r²SCAN single point, 10 runs (spin-polarised): from 14 s (9 atoms, 384 k-points, light settings) to 2.5 min (36 atoms, 192 k-points) on 16 vCPUs, summing to 10 min.", "r²SCAN relaxation, 4 runs (spin-polarised): from 27 s (9 atoms, 350 k-points, 5 steps) to 90 s (18 atoms, 160 k-points, 5 steps) on 16 vCPUs (Intel Xeon), summing to 4.7 min.", "r²SCAN single point with band energies (9 atoms, 672 k-points, bands at 325 k-points, spin-polarised): 51 s on 16 vCPUs (Intel Xeon).", "Together these used 4.4 vCPU-hours."]}}